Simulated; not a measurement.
{"formula": "C12H12CdN4O5S", "space_group": "P-1", "property": "effective masses", "method": {"name": "r²SCAN+rVV10 without spin–orbit coupling or phonons, as the bare bands' conductivity masses, averaged over each edge's carriers at 300 K", "program": "The DFT code and BoltzTraP2 26.3.1"}, "notes": ["A carrier's mass is the harmonic mean over directions.", "The distance to the next band is the least at one k-point, among the states within 0.1 eV of the edge.", "A density-of-states mass gives the effective density of states at 300 K, and can lie under the conductivity mass where a band isn't parabolic.", "Values are capped at 50 mₑ. A heavier mass is only rough, and the interpolation's noise can make it far too light.", "Coordinates of k are in the reciprocal axes of the conventional cell.", "The remaining notes are on the crystal's structure and ground state.", "The gap in r²SCAN+rVV10 is typically 20 to 30% too narrow, by our tests."], "caution": "Some of these results are doubtful; see the notes after them.", "values": {"electron_mass_mₑ": 8.8, "electron_masses_by_direction_mₑ": {"at 13° from a": 4.3, "at 11° from [110]": 11, "at 4° from the normal to the ab plane": "over 50"}, "electron_density_of_states_mass_mₑ": 6.1, "effective_density_of_conduction_states_at_300_K_per_cm3": 3.8e+20, "conduction_bottom_at": "zone-boundary point k = (0, 0, 0.5)", "distance_to_the_next_conduction_band_eV": 0.2, "hole_mass_mₑ": 12, "hole_masses_by_direction_mₑ": {"at 11° from b": 6.9, "at 19° from the normal to the bc plane": 12, "at 2° from the normal to the ab plane": "over 50"}, "hole_density_of_states_mass_mₑ": 7.2, "effective_density_of_valence_states_at_300_K_per_cm3": 4.8e+20, "valence_top_at": "zone-boundary point k = (0, 0, 0.5)", "distance_to_the_next_valence_band_eV": 0.01}, "structure": {"cell": {"a": 7.525, "b": 10.51, "c": 10.694, "alpha": 103.72, "beta": 101.75, "gamma": 107.35}, "sites": [["Cd", "2i", 0.2168, 0.1329, 0.2398], ["C", "2i", 0.0277, 0.156, 0.4944], ["C", "2i", 0.1965, 0.5387, 0.6404], ["C", "2i", 0.1969, 0.3448, 0.0995], ["C", "2i", 0.2303, 0.4863, 0.0863], ["C", "2i", 0.2581, 0.8745, 0.161], ["C", "2i", 0.2638, 0.733, 0.1162], ["C", "2i", 0.275, 0.2203, 0.6753], ["C", "2i", 0.3011, 0.5359, -0.009], ["C", "2i", 0.3221, 0.6767, 0.0088], ["C", "2i", 0.3408, 0.2227, 0.5652], ["C", "2i", 0.3178, 0.7692, 0.7268], ["C", "2i", 0.3877, 0.588, 0.6435], ["O", "2i", 0.1121, 0.9864, 0.8633], ["O", "2i", 0.1494, 0.3235, 0.2031], ["O", "2i", 0.2184, 0.9131, 0.2702], ["O", "2i", 0.2234, 0.2565, 0.0116], ["O", "2i", 0.2929, 0.9545, 0.0903], ["N", "2i", 0.0766, 0.1785, 0.6279], ["N", "2i", 0.1546, 0.6549, 0.6926], ["N", "2i", 0.185, 0.183, 0.4528], ["N", "2i", 0.4618, 0.7322, 0.6976], ["H", "2i", 0.0235, 0.8421, 0.3195], ["H", "2i", 0.0295, 0.6543, 0.7176], ["H", "2i", 0.121, 0.8827, 0.5686], ["H", "2i", 0.0895, 0.4338, 0.6069], ["H", "2i", 0.1462, 0.0862, 0.913], ["H", "2i", 0.1675, 0.9518, 0.9335], ["H", "2i", 0.3362, 0.4712, 0.9122], ["H", "2i", 0.3486, 0.2434, 0.7802], ["H", "2i", 0.3814, 0.7379, 0.9488], ["H", "2i", 0.3282, 0.8749, 0.7749], ["H", "2i", 0.477, 0.5304, 0.6132], ["H", "2i", 0.4877, 0.2493, 0.559], ["S", "2i", 0.1892, 0.6135, 0.1977]], "relaxed_in": "r²SCAN+rVV10", "starting_structure": "a measured one from the Crystallography Open Database"}, "ground_state": {"method": "r²SCAN+rVV10", "program": "dft", "energy_above_hull_meV_per_atom": 203, "magnetic_order": "none"}, "notes_on_the_results": {"notes": ["Electrons, whose edge lies at the zone-boundary point k = (0, 0, 0.5): 4.27 mₑ at 13° from a, 10.6 at 11° from [110] and 76 at 4° from the normal to the ab plane, with a harmonic mean of 8.79. Their density-of-states mass, with all bands and valleys, is 6.14 mₑ. At the edge's own wavevector, the next band lies 0.41 eV higher. Among the states within 0.1 eV of the edge, that vertical distance falls to about 0.20 eV.", "Holes, whose edge lies at the zone-boundary point k = (0, 0, 0.5): 6.87 mₑ at 11° from b, 11.7 at 19° from the normal to the bc plane and 61 at 2° from the normal to the ab plane, with a harmonic mean of 12.1. Their density-of-states mass, with all bands and valleys, is 7.19 mₑ. At the edge's own wavevector, the next band lies 0.23 eV lower. Among the states within 0.1 eV of the edge, that vertical distance falls to about 0.01 eV.", "The remaining notes are on the crystal's structure and ground state.", "Its volume ends 5% smaller than in the measured structure from which it began. The calculation leaves out thermal and zero-point expansion."], "on_the_method": {"known_error": "We have no test on bands as narrow as its electrons' and holes', whose masses depend strongly on the functional, and whose real carriers often hop as small polarons."}}, "run_times": {"this_property": ["r²SCAN+rVV10 single point with band energies, 4 runs (70 atoms, 18 k-points): from 32 s (bands at 42 k-points) to 1.8 min (bands at 320 k-points) on 16 vCPUs (AMD EPYC), summing to 4.9 min.", "BoltzTraP2, band interpolation and Boltzmann transport (70 atoms, 9 bands, 261 irreducible k-points): 4 s on 4 vCPUs (AMD EPYC).", "Together these used 78 vCPU-minutes."]}}